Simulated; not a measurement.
{"formula": "C18H17BrO4", "space_group": "P-1", "property": "relaxed structure and formation energy", "method": {"name": "r²SCAN+rVV10", "program": "dft", "known_error": "On molecular and organic crystals with hydrogen in our tests, none with a Hubbard U, it put 14 formation energies 0.1 eV per atom below their measured enthalpies, and made volumes 5% too small, on average. Its competing phases and elements may have used any of our builds. Put on one zero, their energies agreed within 0.13 meV per atom in nine of ten, but about one magnetic run in fifty ended in another state."}, "notes": ["The hull is built from a list of measured and predicted phases of these elements, in the same method. Most of those were relaxed by a learned potential and then loosely by DFT, which in a few left the potential's cell as it was.", "The formation energy leaves out zero-point energy, which matters with so much hydrogen.", "The cohesive energy is relative to free atoms, and not to free molecules.", "An organic compound can lie far above the hull and still keep, since its bonds change only over high barriers.", "The groups are judged by their atoms' distances, and leave out bonds to metals.", "A label such as C1 counts that element's sites, in the structure's order.", "The formation energy is relative to graphite, H₂ molecules, O₂ molecules and solid Br₂.", "Our list of phases has no other structure of this formula, so none was compared.", "In a crystal of molecules, the gap in r²SCAN+rVV10 was typically 35 to 45% narrower than by G₀W₀ in our tests."], "values": {"formation_energy_eV_per_atom": -0.17, "energy_above_hull_meV_per_atom": 244, "cohesive_energy_eV_per_atom": 4.95, "band_gap_eV": 2.16, "gap_is_direct": false, "least_direct_gap_eV": 2.24, "density_g_per_cm3": 1.65, "volume_Å3_per_atom": 9.52, "magnetic_order": "none", "covalent_groups_of_non_metals_per_formula_unit": {"C18H17BrO4": 1}, "dimensions_of_bonding": 0, "is_polar": false, "nearest_neighbours_Å": {"C–H": 1.08, "C–O": 1.24, "C–C": 1.36, "C–Br": 1.9}, "neighbours": {"C1, C11, C15 and C18": "1 O at 1.24 to 1.35 Å and 2 C at 1.38 to 1.49 Å", "C2, C4 and C8": "3 H at 1.09 Å and 1 O at 1.42 to 1.43 Å", "C3, C6, C7, C9, C10, C12, C14 and C17": "1 H at 1.08 to 1.09 Å and 2 C at 1.36 to 1.45 Å (C–C–C 118 to 131°)", "C5 and C13": "3 C at 1.40 to 1.49 Å", "C16": "2 C at 1.39 Å (122° apart) and 1 Br at 1.90 Å", "H1, H2, H3, H4, H5, H6, H7, H8, H9, H10, H11, H12, H13, H14, H15, H16 and H17": "1 C at 1.08 to 1.09 Å", "O1": "1 C at 1.24 Å", "O2, O3 and O4": "2 C at 1.35 to 1.43 Å (118 to 119° apart)", "Br": "1 C at 1.90 Å"}, "lowest_mixture_of_other_formulas": [{"formula": "C", "share_of_atoms": 0.4}, {"formula": "(H3O)Br·3H2O", "space_group": "P2_1", "share_of_atoms": 0.35, "formation_energy_eV_per_atom": -0.999, "structure_is_from": "the Materials Project"}, {"formula": "CH4", "space_group": "I-43m", "share_of_atoms": 0.25, "formation_energy_eV_per_atom": -0.258, "structure_is_from": "the Materials Project"}], "energy_above_that_mixture_meV_per_atom": 244}, "structure": {"cell": {"a": 6.269, "b": 9.141, "c": 14.016, "alpha": 104.48, "beta": 94.92, "gamma": 99.01}, "sites": [["C", "2i", 0.0054, 0.08, 0.2515], ["C", "2i", 0.0839, 0.5275, 0.3197], ["C", "2i", 0.0939, 0.943, 0.2543], ["C", "2i", 0.1503, 0.6055, 0.9328], ["C", "2i", 0.1582, 0.8771, 0.6804], ["C", "2i", 0.163, 0.9185, 0.5911], ["C", "2i", 0.2638, 0.911, 0.2035], ["C", "2i", 0.2572, 0.1033, 0.9794], ["C", "2i", 0.3046, 0.8674, 0.5246], ["C", "2i", 0.3043, 0.7868, 0.7041], ["C", "2i", 0.3118, 0.6505, 0.2239], ["C", "2i", 0.3514, 0.3473, 0.8956], ["C", "2i", 0.372, 0.7822, 0.1884], ["C", "2i", 0.4101, 0.5231, 0.1983], ["C", "2i", 0.4207, 0.4739, 0.8601], ["C", "2i", 0.4463, 0.7771, 0.5504], ["C", "2i", 0.4498, 0.7374, 0.6398], ["C", "2i", 0.4562, 0.2221, 0.8721], ["H", "2i", 0.0183, 0.8679, 0.295], ["H", "2i", 0.0568, 0.4479, 0.6431], ["H", "2i", 0.0385, 0.4205, 0.2607], ["H", "2i", 0.0208, 0.5075, 0.897], ["H", "2i", 0.0508, 0.9884, 0.5718], ["H", "2i", 0.094, 0.7113, 0.9299], ["H", "2i", 0.0946, 0.1086, 0.9471], ["H", "2i", 0.2139, 0.5174, 0.3736], ["H", "2i", 0.1978, 0.6054, 1.0096], ["H", "2i", 0.222, 0.3469, 0.9415], ["H", "2i", 0.2527, -0.0038, 1.0002], ["H", "2i", 0.3044, 0.8965, 0.4543], ["H", "2i", 0.3045, 0.7566, 0.774], ["H", "2i", 0.3266, 0.9974, 0.167], ["H", "2i", 0.3162, 0.2001, 0.0447], ["H", "2i", 0.3586, 0.4202, 0.2213], ["H", "2i", 0.4341, 0.3302, 0.3416], ["O", "2i", 0.0588, 0.161, 0.1953], ["O", "2i", 0.1501, 0.6561, 0.2813], ["O", "2i", 0.3331, 0.6022, 0.879], ["O", "2i", 0.4056, 0.0984, 0.9071], ["Br", "2i", 0.3574, 0.2951, 0.5385]], "relaxed_in": "r²SCAN+rVV10", "before_relaxation": {"source": "a measured one from the Crystallography Open Database", "space_group": "P-1", "cell": {"a": 6.369, "b": 9.255, "c": 14.188, "alpha": 104.4, "beta": 93.75, "gamma": 98.8}, "sites": [["C", "2i", 0.0033, 0.0789, 0.2515], ["C", "2i", 0.0829, 0.5325, 0.3224], ["C", "2i", 0.0894, 0.9398, 0.2525], ["C", "2i", 0.1565, 0.6047, 0.9312], ["C", "2i", 0.1585, 0.8774, 0.6799], ["C", "2i", 0.1621, 0.9162, 0.5912], ["C", "2i", 0.2592, 0.9102, 0.2037], ["C", "2i", 0.2654, 0.1074, 0.9796], ["C", "2i", 0.3032, 0.8654, 0.5248], ["C", "2i", 0.3037, 0.7895, 0.7032], ["C", "2i", 0.308, 0.6515, 0.2245], ["C", "2i", 0.3564, 0.3479, 0.894], ["C", "2i", 0.3674, 0.7803, 0.1884], ["C", "2i", 0.4074, 0.526, 0.2003], ["C", "2i", 0.4245, 0.4719, 0.8577], ["C", "2i", 0.4448, 0.7778, 0.55], ["C", "2i", 0.4487, 0.7405, 0.639], ["C", "2i", 0.4622, 0.2245, 0.8711], ["H", "2i", 0.019, 0.8753, 0.2846], ["H", "2i", 0.035, 0.444, 0.6459], ["H", "2i", 0.044, 0.439, 0.2711], ["H", "2i", 0.045, 0.521, 0.899], ["H", "2i", 0.062, 0.974, 0.5736], ["H", "2i", 0.117, 0.7, 0.9308], ["H", "2i", 0.121, 0.1129, 0.9542], ["H", "2i", 0.198, 0.5242, 0.3699], ["H", "2i", 0.198, 0.6012, 0.9976], ["H", "2i", 0.243, 0.347, 0.9351], ["H", "2i", 0.267, 0.011, 0.9971], ["H", "2i", 0.302, 0.892, 0.4646], ["H", "2i", 0.309, 0.7673, 0.7633], ["H", "2i", 0.315, 0.9836, 0.1727], ["H", "2i", 0.318, 0.1914, 0.0344], ["H", "2i", 0.366, 0.4363, 0.2207], ["H", "2i", 0.453, 0.321, 0.3438], ["O", "2i", 0.0594, 0.1587, 0.1967], ["O", "2i", 0.1456, 0.6584, 0.2821], ["O", "2i", 0.3361, 0.5999, 0.8755], ["O", "2i", 0.4106, 0.1005, 0.906], ["Br", "2i", 0.3605, 0.2933, 0.5386]]}}, "measured": ["Measured at 100 K: a = 6.369 Å, b = 9.255 Å, c = 14.188 Å, α = 104.40°, β = 93.75° and γ = 98.80° (Chantrapromma et al., Acta Crystallographica E, 2009; COD 2221504). The relaxed volume is 4.3% smaller. In the measured cell, the relaxed fractional coordinates put every atom but H within 0.06 Å of its measured place, and every H within 0.21 Å. A measured place of H is often rough, above all where it was found with X-rays, which hardly see H and put it too near the atom that it is bonded to."], "notes_on_the_results": {"notes": ["DFT reaches this structure both by itself and after a learned potential has taken the relaxation's first steps. No distortion of lower symmetry was looked for, except any that an order of spins or orbitals brings, so the crystal may be unstable against one.", "The strongest bonds, judged by their lengths, form separate C₁₈H₁₇O₄Br groups, and the shortest contact between those is H–H at 2.10 Å. Between atoms other than H it is C–O at 3.18 Å.", "No moments survive from a start with parallel spins.", "The band gap is indirect, from a point near k = (0.13, −0.17, 0.33) to the zone-boundary point k = (0.5, 0, 0). The least direct gap lies at the zone-boundary point k = (0.5, 0, −0.5). Here k is in the reciprocal axes of the conventional cell."]}, "run_times": {"relaxation_and_ground_state": ["The learned potential PET-MAD, first guess at the structure, which DFT may not use (80 atoms): 41 s on 4 vCPUs (Intel Xeon).", "r²SCAN+rVV10 single point, 2 runs (80 atoms, 18 k-points, spin-polarised): 17 to 37 s each on 16 vCPUs.", "r²SCAN+rVV10 relaxation, 4 runs (80 atoms): from 18 s (18 k-points, 2 steps) to 2.0 min (12 k-points, 16 steps) on 16 vCPUs, summing to 3.4 min.", "r²SCAN+rVV10 single point with band energies, 3 runs (80 atoms, 18 k-points): from 21 s (bands at 15 k-points) to 37 s (bands at 62 k-points) on 16 vCPUs, summing to 91 s.", "Together these used 95 vCPU-minutes."]}}